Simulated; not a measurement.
{"formula": "GaCr(BO3)2", "space_group": "R-3", "property": "electronic permittivity and Born charges", "method": {"name": "HSE06 perturbation theory, with the ions held, on the structure from r²SCAN+U (U = 1 eV on Cr), in its magnetic order", "program": "dft", "known_error": "In our tests of HSE06 on 15 magnetic insulators, beside four in which it gave no value or didn't finish, the electronic permittivity was typically 6% from the measured one, and no crystal's mean error was much over 10%, except in two compounds of Eu, whose values were 20 and 51% too high."}, "notes": ["The indices and the reflectance, at normal incidence, hold well below the gap and above the vibrations, and the polarisability is by Clausius and Mossotti's relation. A single permittivity is a mean over directions, and the single index and the reflectance follow from the mean electronic permittivity. The principal indices are listed lowest first, and the birefringence is their spread.", "Tensors have x along a and y in the plane of a and b, and a Born tensor is that of the atom at its site's listed position, with a row for each direction of the field.", "The structure's stability wasn't tested in HSE06.", "The remaining notes are on the crystal's structure and ground state.", "In our tests on oxides, the gap in r²SCAN with a U missed measured ones by 0.5 eV on average, and was about as often too wide as too narrow.", "r²SCAN+U can choose the wrong magnetic order, or give one to a crystal that really has none."], "values": {"electronic_permittivity": 3.7, "refractive_index": 1.92, "principal_refractive_indices": [1.855, 1.956, 1.956], "birefringence": 0.101, "reflectance_below_the_gap": 0.1, "electronic_polarisability_Å3_per_formula_unit": 9.75, "electronic_permittivity_tensor": [[3.83, 0, 0], [0, 3.83, 0], [0, 0, 3.44]], "born_charges_e": [{"site": "Ga", "mean": 3.58, "tensor": [[3.48, 0.06, 0], [-0.06, 3.48, 0], [0, 0, 3.77]]}, {"site": "Cr", "mean": 3.31, "tensor": [[3.32, 0.08, 0], [-0.08, 3.32, 0], [0, 0, 3.29]]}, {"site": "B", "mean": 2.34, "tensor": [[2.98, -0.19, 0], [0.19, 2.98, 0], [0, 0, 1.07]]}, {"site": "O", "mean": -1.93, "tensor": [[-2.06, 0.47, 0.53], [0.39, -2.2, 0.17], [0.44, 0.16, -1.53]]}]}, "structure": {"cell": {"a": 4.579, "c": 14.253}, "sites": [["Ga", "3a", 0, 0, 0], ["Cr", "3b", 0, 0, 0.5], ["B", "6c", 0, 0, 0.2505], ["O", "18f", 0.0011, 0.3011, 0.7495]], "relaxed_in": "r²SCAN+U (U = 1 eV on Cr)", "starting_structure": "a calculated one from the Alexandria database"}, "ground_state": {"method": "r²SCAN+U", "program": "dft", "energy_above_hull_meV_per_atom": 0, "magnetic_order": "ferromagnetic"}, "run_times": {"this_property": ["HSE06 single point (10 atoms, 25 k-points, spin-polarised): 7 s on 16 vCPUs (AMD EPYC).", "HSE06 DFPT permittivity and Born charges with their ground state (10 atoms, 25 k-points, further k-points of its own for the field's response, spin-polarised): 62 s on 16 vCPUs (AMD EPYC).", "Together these used 18 vCPU-minutes."]}}